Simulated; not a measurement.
{"formula": "SrCuAgSi2", "space_group": "I-4m2", "property": "optical response and colour of a metal", "method": {"name": "r²SCAN", "program": "dft", "known_error": "In our tests on 21 metals, its reflectance near 633 nm missed the measured one by 4 percentage points in the median, but by 19 to 28 in copper, TiN and AuAl₂, and in an earlier test by 38 in VN."}, "notes": ["The spectrum is that of independent particles, without local fields or spin–orbit coupling. The free electrons' damping isn't calculated, but taken as 0.1 eV. The transitions between bands are smeared by 0.1 eV, and their lifetimes, which would smooth peaks and dips, are left out.", "A reflectance is a flat surface's at normal incidence, and the colour is that of its mirror reflection in daylight. They and ε are means over polarisations. The film is free-standing and has that mean ε, and the sunlight is AM1.5G. The sphere is far smaller than the wavelength, and a value for a range is a mean over photon energy. The dip is the lowest clear local minimum from 390 to 750 nm, and its place is only rough.", "r²SCAN puts the filled d bands of Cu and Ag too high, so any transitions from them begin too low, in a true metal by some tenths of an eV.", "The lowest plasmon is taken as the first energy at which ε₁ rises through zero with an ε₂ under 2, or under 5 if that zero is sharp. The strongest peak of energy loss can lie far higher. Over 8 eV ε₁ often grazes zero, so the plasmon can be many eV wide, and another zero could have counted. Its energy hasn't been tested against measurement."], "structure": {"cell": {"a": 4.291, "c": 10.191}, "sites": [["Sr", "2a", 0, 0, 0], ["Cu", "2c", 0, 0.5, 0.25], ["Ag", "2d", 0, 0.5, 0.75], ["Si", "4e", 0, 0, 0.3833]], "relaxed_in": "r²SCAN", "starting_structure": "a calculated one from the Open Quantum Materials Database"}, "values": {"unscreened_plasma_energy_of_free_electrons_eV": 5.52, "least_unscreened_plasma_energy_over_polarisations_eV": 5.18, "polarisation_of_plasmon_and_onset": "along c", "lowest_plasmon_eV": 14.15, "interband_onset_eV": null, "reflectance_percent": {"450 nm": 38, "550 nm": 37, "633 nm": 39, "650 nm": 40}, "permittivity_at_633_nm": {"ε1": 1.4, "ε2": 7.5}, "dip_in_reflectance": {"wavelength_nm": 540, "reflectance_percent": 37}, "interband_ε2": {"0.5 eV": 18, "0.75 eV": 20, "1 eV": 14, "1.25 eV": 11, "1.5 eV": 9.6, "2 eV": 7.6, "3 eV": 11, "5 eV": 6.3}, "colour_CIELAB": {"L*": 68, "a*": 2, "b*": -1, "C*": 2}, "sunlight_absorbed_by_an_opaque_piece_percent": 46, "daylight_through_a_10_nm_film_percent": 43, "width_of_hyperbolic_range_eV": 0.0, "absorption_of_a_small_sphere_in_water_um2_per_um3": {"400 to 700 nm": 19, "700 to 1350 nm": 11}, "mean_interband_ε2_from_800_to_2500_nm": 14}, "ground_state": {"method": "r²SCAN", "program": "dft", "energy_above_hull_meV_per_atom": 49, "magnetic_order": "none"}, "notes_on_the_results": {"notes": ["The free electrons' plasma energy is 5.52 eV (5.2 across c and 6.2 along c). The plasmon is given for light polarised along c, where the crystal conducts best. That polarisation's ε₁ first rises through zero at 2.18 eV, but with an ε₂ of 8.1 that is too damped to count as a plasmon. The lowest zero that is sharp, or has little loss, is the plasmon at 14.15 eV.", "Up to 8 eV, the mean ε₂ of the transitions between bands has a local peak of 12 at 4.0 eV. For light polarised along c, the ε₂ of the transitions between bands is already over 1 at 0.3 eV, the lowest energy that is looked at, so no onset is given. A clear window, in which it stays under 1 just above the plasmon, is looked for only where the plasmon lies under 5 eV.", "At 633 nm, by axis, ε is 4.5 + 7.7i across c and −4.7 + 7.0i along c. Depending on the polarisation, it reflects 31% across c and 55% along c, a contrast of 24 points.", "The absorption of a small sphere of it in water has no strong, clear peak between 0.5 and 5 eV, but rises to 84 μm² per μm³ by 5 eV. The sphere's plasmon needs ε₁ near −3.5 and a small ε₂.", "From 1.72 eV to 2.18 eV, ε₁ is negative for one polarisation and positive for another, and that is the widest of several such stretches. But to count as hyperbolic it has to be larger in size than ε₂ in both, and no such range is 0.05 eV wide. Within that stretch it comes nearest at 1.98 eV, where ε is 4.8 + 8.1i across c and −4.2 + 6.9i along c."]}, "run_times": {"this_property": ["r²SCAN single point with independent-particle optics (5 atoms, 600 k-points, 62 bands, k·p interpolation between the k-points): 41 s on 4 vCPUs (AMD EPYC)."]}}